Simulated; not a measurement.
{"property": "binding energies and charge levels of a defect pair", "host": "germanium", "formula": "Ge", "space_group": "Fd-3m", "defect": "N on a site of Ge next to S on a site of Ge", "symbol": "N_Ge–S_Ge", "method": "The defects' values and the gaps are calculated by DFT, and not measured. The main ones are the hybrid HSE06's, with r²SCAN's beside them where those were obtained. The program is the DFT code (and for some runs version 0.2.0), a plane-wave PAW code, at 420 eV, with one mean-value k-point in each supercell. In every functional the cell is held at r²SCAN's lattice, and the host's sites and the distances between them are r²SCAN's. At each charge r²SCAN relaxed many starts in the small cell (sites, bonds made or broken, spins and random moves), and the best of those in the main cell. HSE06 then relaxed the best few at the charges that might be stable, with further starts where a carrier might settle on one atom. In the main cell the lowest states' energies add r²SCAN's change from that k-point to a 2×2×2 mesh. Charged cells have Kumagai and Oba's correction (Phys. Rev. B 89, 195205), by our own code, with the static permittivity. Band edges are the perfect crystal's in the same functional, a hybrid's from a coarse mesh plus r²SCAN's change to a fine one, and they aren't shifted to the measured gap. As a check of the size, r²SCAN's lowest structures were relaxed again in the large cell. There is no spin–orbit coupling, dispersion term or vibrational energy. Each run's spin is collinear and fixed. Open shells with no net spin were tried only on dangling bonds in a covalent crystal, or where some moments had turned over by themselves. Holes on separate anions were mostly tried only with parallel spins, so their net spin is undecided.", "known_error": "Against 60 measured levels of pairs, most of them in Si and none a deep one in an oxide, this method's HSE06 missed by 0.09 eV on average and by at most 0.42, so close levels or spins may be in the wrong order, and 14 of the 60 came out metastable or at or beyond a band's edge. Against 18 measured binding energies HSE06 missed by 0.21 eV on average and by at most 0.74, nearly always binding too strongly. Other functionals' values weren't checked against measurements. Levels in wide-gap oxides and nitrides are probably less sure, since they move with the share of exact exchange. The large cell moved about 95% of r²SCAN's levels and bindings by 0.09 eV or less, though it tends to move a layered host's further. Searching 61 defects again, with three times the random moves, found a lower state in HSE06 for 5 of them, by 0.2 to 0.5 eV, and at 7 of 183 stable charges.", "definitions": "The two parts are nearest neighbours of their kinds of site, and an interstitial lies beside its partner or on an atom beside it. A binding energy is the separate parts' energy less the pair's, so it's positive where they attract. At a fixed charge the parts share it in the cheapest way that their counted states allow, which may leave a hole (h⁺) or an electron (e⁻) to the crystal. At a given Fermi level each has its own stable charge, and electrons come and go at that level. A neutral defect is the lowest of its neutral state and its charged ones with their carriers given to the crystal, at the band's edge or self-trapped. Each charge has the lowest sites, shape and spin that were found for it, so a level may join states on unlike sites. Levels are thermodynamic. Stable charges, structures and unlabelled values are HSE06's. A level at or just beyond an edge is of a localised state, and may lie inside the real gap, above all where HSE06's is too narrow. Another functional's values are for the same charges, from its own valence band, and may lie outside its own gap. They're left out where no such state was obtained in it, or its lowest isn't counted. A state isn't counted if a carrier has over 30% of its weight spread on the far half of the atoms, so shallow, hydrogen-like levels are missing, and such a donor or acceptor shows as charged across the gap. Nor is one in which the host breaks down at an extreme charge, by joining its anions with more holes than the parts bring or by further atoms leaving their sites, though most that have a milder charge's shape do count, as do most pairs with v_O at +2. Such states weren't searched in full. A state's energy is its cell's less the perfect cell's, with its electrons exchanged at the valence band's top and no reservoir for its atoms. Its nearest atoms are in Å from its middle. An atom's moment is the spin in its share of the cell, which can be a neighbour's dangling bond's. A small v is a vacancy.", "notes_with_values_in_HSE06_unless_they_name_another_method": [], "band_gap_eV": {"HSE06": 0.75, "r2SCAN": 0.35}, "binding_energies": {"at_fixed_charge": [{"reaction": "N_Ge(0) + S_Ge(+1) → N_Ge–S_Ge(+1)", "binding_eV": {"HSE06": 2.29, "r2SCAN": 2.07, "r2SCAN_in_the_large_cell": 2.17}}], "by_fermi_level_in_HSE06": [{"fermi_level": "the valence band's top", "reaction": "N_Ge(+1) + S_Ge(+2) + 2 e⁻ → N_Ge–S_Ge(+1)", "binding_eV": {"HSE06": 1.7}}, {"fermi_level": "mid-gap", "reaction": "N_Ge(0) + S_Ge(+1) → N_Ge–S_Ge(+1)", "binding_eV": {"HSE06": 2.29}}, {"fermi_level": "the conduction band's bottom", "reaction": "N_Ge(-1) + S_Ge(0) → N_Ge–S_Ge(+1) + 2 e⁻", "binding_eV": {"HSE06": 1.63}}], "between_neutral_defects_in_HSE06": {"binding_eV": {"HSE06": 2.0}, "with_their_carriers_in_the_crystal": ["N_Ge–S_Ge(+1)"]}}, "stable_charges_in_HSE06": [1], "charge_transition_levels": [], "parts_alone": {"N_Ge": {"stable_charges_in_HSE06": [1, 0, -1], "charge_transition_levels": [{"transition": "(+1/0)", "above_valence_band_eV": {"HSE06": 0.31, "r2SCAN": 0.06, "r2SCAN_in_the_large_cell": 0.13}, "below_conduction_band_in_HSE06_eV": 0.44}, {"transition": "(0/-1)", "above_valence_band_eV": {"HSE06": 0.38, "r2SCAN": 0.24, "r2SCAN_in_the_large_cell": 0.22}, "below_conduction_band_in_HSE06_eV": 0.37}]}, "S_Ge": {"stable_charges_in_HSE06": [2, 1, 0], "charge_transition_levels": [{"transition": "(+2/+1)", "above_valence_band_eV": {"HSE06": 0.29, "r2SCAN": 0.04, "r2SCAN_in_the_large_cell": 0.1}, "below_conduction_band_in_HSE06_eV": 0.46}, {"transition": "(+1/0)", "above_valence_band_eV": {"HSE06": 0.45, "r2SCAN": 0.27, "r2SCAN_in_the_large_cell": 0.4}, "below_conduction_band_in_HSE06_eV": 0.3}]}}, "states": [{"method": "HSE06, with r²SCAN's change to the finer mesh in its energy", "charge": 1, "stable_for_fermi_levels_eV": [0.0, 0.75], "net_spin_μB": 0, "structure": "One N lies 0.64 Å from a 4-fold site of Ge, with 3 Ge at 1.93 to 1.94 Å. One S lies on a 4-fold site of Ge, with 3 Ge at 2.40 Å. Those two atoms are 3.33 Å apart.", "energy_eV": {"HSE06": 7307.129}, "of_which_Kumagai_Oba_correction_eV": 0.013, "nearest_atoms": ["N 0.96 -0.96 0.96", "S -0.96 0.96 -0.96", "Ge 1.89 -1.89 -0.45", "Ge 1.89 0.45 1.89", "Ge -0.46 -1.89 1.89", "Ge -2.31 2.30 0.50", "Ge -2.31 -0.50 -2.30", "Ge 0.50 2.30 -2.30"]}], "search": {"charges_tried": [-1, 0, 1, 2, 3, 4, 5], "r2SCAN_relaxations_in_the_small_cell": 334, "r2SCAN_relaxations_in_the_main_cell": 12, "HSE06_relaxations": 2}, "host_crystal": {"lattice": "relaxed in r²SCAN", "primitive_cell_Å": ["0.0000 2.8377 -2.8377", "-2.8373 -2.8377 0.0000", "0.0000 2.8377 2.8377"], "atoms_Å": ["Ge -2.1280 0.7094 -2.1283", "Ge -0.7093 2.1283 2.1283"], "static_permittivity_in_r2SCAN_xx_yy_zz": [17.6, 17.6, 17.6], "supercells": {"small": {"atoms": 64, "nearest_image_Å": 11.3}, "main": {"atoms": 216, "nearest_image_Å": 17.0, "matrix": [[3, 6, 3], [3, 0, 3], [3, 0, -3]], "k_point": [0.23, -0.23, -0.25]}, "large": {"atoms": 440, "nearest_image_Å": 23.7}}}, "run_times": ["search of many r²SCAN relaxations, four at a time, in the small cell, 11 runs (64 atoms): 635 to 2,166 s each on 16 vCPUs (AMD EPYC).", "r²SCAN relaxation, in the main cell: 79 s on 32 vCPUs (AMD EPYC).", "r²SCAN relaxation, in the main cell, 12 runs: 6 to 17 s each on one H100.", "HSE06 band edges, in the primitive cell (2 atoms): 10 s on 32 vCPUs (AMD EPYC).", "r²SCAN band edges, in the primitive cell, 2 runs (2 atoms): 6 to 20 s each on 32 vCPUs (AMD EPYC).", "HSE06 relaxation, in the main cell, 3 runs: 16 to 19 s each on one H100.", "r²SCAN single point, in the main cell on 2×2×2 k-points: 239 s on 32 vCPUs (AMD EPYC).", "r²SCAN single point, in the main cell on 2×2×2 k-points, 2 runs: 12 s each on one H100.", "r²SCAN single point, in the main cell: 5 s on one H100.", "r²SCAN relaxation, in the large cell, 2 runs: 14 to 17 s each on one H100."]}